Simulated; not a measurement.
{"formula": "Gd3BiO3", "space_group": "C2/m", "property": "a calculation that gave no result", "of": {"calculation": "a core-hole calculation", "settings": {"element": "Gd", "functional": "hse06"}}, "method": {"name": "a core-hole calculation in HSE06, for the crystal as relaxed in r²SCAN", "program": "dft"}, "notes": ["The remaining notes are on the crystal's structure and ground state.", "The ground state's band edges weren't searched for again with spin–orbit coupling, so its gap with that may be too wide. The ground state's two gaps alone don't show whether spin–orbit coupling has inverted the bands.", "r²SCAN can choose the wrong magnetic order, or give one to a crystal that really has none."], "structure": {"cell": {"a": 13.318, "b": 3.954, "c": 11.894, "beta": 118.65}, "sites": [["Gd", "4i", 0.1212, 0, 0.4404], ["Gd", "4i", 0.1292, 0, 0.9024], ["Gd", "4i", 0.3472, 0, 0.7953], ["Bi", "4i", 0.3797, 0, 0.3194], ["O", "4i", 0.0625, 0, 0.1957], ["O", "4i", 0.3105, 0, 0.5912], ["O", "4i", 0.3391, 0, 0.9874]], "relaxed_in": "r²SCAN", "starting_structure": "a calculated one from the Materials Project"}, "ground_state": {"method": "r²SCAN", "program": "dft", "energy_above_hull_meV_per_atom": 8, "magnetic_order": "antiferromagnetic"}, "notes_on_the_results": {"notes": ["The electrons did not reach self-consistency.", "The remaining notes are on the crystal's structure and ground state.", "At its size, the gap in r²SCAN is typically 20 to 40% too narrow, by our tests, and can be under half the real one."]}, "run_times": {"this_calculation": ["HSE06 single point (28 atoms, 16 k-points, spin-polarised): 91 s on 16 vCPUs (AMD EPYC).", "PBEsol DFPT permittivity and Born charges with their ground state (28 atoms, 60 k-points, 360-point k-mesh for the field's response in a reduced basis, spin-polarised): 38 min on 32 vCPUs (Intel Xeon).", "pydefect, image-charge correction: 2 s on 4 vCPUs (AMD EPYC).", "HSE06 ΔSCF core-level binding energy from a ground state and a core-hole run, with its SCF unconverged (56 atoms, 8 k-points, spin-polarised): 74 min on 32 vCPUs (Intel Xeon).", "Together these used 60 vCPU-hours."]}}